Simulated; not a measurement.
{"formula": "BiTiNbO6", "space_group": "P1", "property": "band gap", "method": {"name": "HSE06, without phonons or spin–orbit coupling, but for the values that name the coupling", "program": "dft", "known_error": "In our tests on 25 oxides of early transition metals to which it gave 2 to 4 eV, HSE06 missed the measured gap, mostly an edge of absorption, by 0.4 eV on average, and was usually too wide."}, "notes": ["HSE06's band edges were sought on its k-mesh, at points where the ground state's bands lie at or near their edges, and where its own levels pointed to a narrower gap. So a place that symmetry doesn't fix is usually taken from those bands, and is only rough.", "The change that spin–orbit coupling makes to the gap is from HSE06 made self-consistent with it.", "Coordinates of k are in the reciprocal axes of the conventional cell."], "values": {"band_gap_eV": 3.73, "gap_type": "indirect", "valence_top_at": "near k = (0.14, 0.29, 0.46)", "conduction_bottom_at": "Γ", "least_direct_gap_eV": 3.77, "least_direct_gap_at": "Γ", "band_gap_with_spin_orbit_eV": 3.4, "least_direct_gap_with_spin_orbit_eV": 3.62}, "structure": {"cell": {"a": 5.286, "b": 6.944, "c": 7.569, "alpha": 67.96, "beta": 69.97, "gamma": 81.75}, "sites": [["Bi", "1a", 0, 0, 0], ["Bi", "1a", 0.4645, 0.9902, 0.5027], ["Ti", "1a", 0.0103, 0.3565, 0.2367], ["Ti", "1a", 0.5243, 0.3655, 0.7208], ["Nb", "1a", 0.4336, 0.5996, 0.2819], ["Nb", "1a", 0.9295, 0.5887, 0.7968], ["O", "1a", 0.0111, 0.849, 0.7804], ["O", "1a", 0.1565, 0.6586, 0.1667], ["O", "1a", 0.1975, 0.3765, 0.9472], ["O", "1a", 0.2458, 0.5778, 0.5661], ["O", "1a", 0.2853, 0.2934, 0.3489], ["O", "1a", 0.4188, 0.1124, 0.739], ["O", "1a", 0.5664, 0.8641, 0.188], ["O", "1a", 0.6477, 0.6586, 0.6898], ["O", "1a", 0.7082, 0.4281, 0.4384], ["O", "1a", 0.7355, 0.5167, 0.0835], ["O", "1a", 0.7966, 0.2865, 0.8293], ["O", "1a", 0.8782, 0.0978, 0.3176]], "relaxed_in": "r²SCAN", "starting_structure": "a calculated one from the Materials Project"}, "ground_state": {"method": "r²SCAN", "program": "dft", "energy_above_hull_meV_per_atom": 10, "band_gap_eV": 2.87, "band_gap_with_spin_orbit_eV": 2.64, "magnetic_order": "none"}, "run_times": {"this_property": ["HSE06 single point with band energies, 2 runs (18 atoms): 20 s (18 k-points, bands at 1 k-point) and 45 s (45 k-points, bands at 11 k-points) on 16 vCPUs (AMD EPYC).", "HSE06+SOC single point with band energies (18 atoms, 18 k-points, bands at 1 k-point): 3.3 min on 16 vCPUs (AMD EPYC).", "Together these used 71 vCPU-minutes."]}}